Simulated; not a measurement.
{"formula": "Sr7Al3N2", "space_group": "Cmmm", "property": "electric field gradients and quadrupole couplings", "method": {"name": "r²SCAN", "program": "dft", "known_error": "In our tests on 74 crystals, none a known magnet or with a U, 83 quadrupole couplings lay typically 10% from the measured ones, but small ones can be far off, and in four salts with nearly degenerate d orbitals Fe's Mössbauer splittings were mostly 1.6 to 3 times too large."}, "notes": ["The gradients are for atoms at rest. Vzz is the tensor's principal value of largest size. A coupling is the size of eQVzz/h, for the isotope's tabulated quadrupole moment Q (Stone, IAEA, INDC(NDS)-0833, 2021). A site's number counts its element's sites in the structure's order.", "The gradients are those of the magnetic state, whose order, uneven filling of the orbitals or slight distortion can give a site a gradient or an asymmetry that the structure's symmetry forbids. Where it makes a site's atoms differ, the largest is given. An NQR line leaves out the hyperfine field of that order, which would split it.", "The remaining notes are on the crystal's structure and ground state.", "r²SCAN can give a metal moments that are too large, or that the real one lacks, and can choose the wrong order."], "caution": "Some of these results are doubtful; see the notes after them.", "values": {"sites": {"Sr1": {"Vzz_1e21_V_per_m2": -15.0, "asymmetry": 0.0, "isotope": "87Sr", "quadrupole_coupling_size_MHz": 111, "highest_NQR_line_MHz": 18.5}, "Sr2": {"Vzz_1e21_V_per_m2": -8.93, "asymmetry": 0.37, "isotope": "87Sr", "quadrupole_coupling_size_MHz": 65.9, "highest_NQR_line_MHz": 10.9}, "Sr3": {"Vzz_1e21_V_per_m2": -22.0, "asymmetry": 0.02, "isotope": "87Sr", "quadrupole_coupling_size_MHz": 162, "highest_NQR_line_MHz": 27.1}, "Sr4": {"Vzz_1e21_V_per_m2": -17.1, "asymmetry": 0.17, "isotope": "87Sr", "quadrupole_coupling_size_MHz": 126, "highest_NQR_line_MHz": 21.0}, "Al1": {"Vzz_1e21_V_per_m2": 3.28, "asymmetry": 0.28, "Vzz_axis": "at 47° to its shortest bond (to Sr)", "isotope": "27Al", "quadrupole_coupling_size_MHz": 11.6, "highest_NQR_line_MHz": 3.44}, "Al2": {"Vzz_1e21_V_per_m2": -1.03, "asymmetry": 0.74, "Vzz_axis": "along c", "isotope": "27Al", "quadrupole_coupling_size_MHz": 3.66, "highest_NQR_line_MHz": 1.01}, "N": {"Vzz_1e21_V_per_m2": 1.27, "asymmetry": 0.95, "isotope": "14N", "quadrupole_coupling_size_MHz": 0.626, "highest_NQR_line_MHz": 0.618}}}, "structure": {"cell": {"a": 5.069, "b": 25.958, "c": 5.332}, "sites": [["Sr", "2a", 0, 0, 0], ["Sr", "4i", 0, 0.1985, 0], ["Sr", "4i", 0, 0.4021, 0], ["Sr", "4j", 0, 0.1037, 0.5], ["Al", "2c", 0.5, 0, 0.5], ["Al", "4j", 0, 0.2808, 0.5], ["N", "4i", 0, 0.104, 0]], "relaxed_in": "r²SCAN", "starting_structure": "a guess, made by putting other elements into a structure that a learned potential had relaxed, and scaling its cell"}, "ground_state": {"method": "r²SCAN", "program": "dft", "energy_above_hull_meV_per_atom": 182, "magnetic_order": "antiferromagnetic"}, "notes_on_the_results": {"notes": ["At Al1, a coarser mesh of k-points changes the gradient by 10%.", "At Al2, a coarser mesh of k-points changes the gradient by 9%.", "By Löwdin's projections, Al1's p orbital along the axis of Vzz holds 0.60 electrons, and the two across it 0.90 each on average; Al2's p orbital along the axis of Vzz holds 0.87 electrons, and the two across it 0.72 each on average. These counts move charge from anions to cations, so they compare only between sites with like neighbours, and to about 0.03 electron. In our tests such counts followed large changes of a gradient, but not always those of about 10%.", "At Sr1, Sr2, Sr3, Sr4 and N, a coarser mesh of k-points may change the gradient by up to a quarter, or by 0.04 × 10²¹ V/m² where it is small.", "Where the asymmetry is near 1, Vzz's sign and axis say little.", "The remaining notes are on the crystal's structure and ground state.", "In its magnetic order, a distortion shifts atoms by up to 0.01 Å, which is averaged out in the structure that is given."]}, "run_times": {"this_property": ["r²SCAN single point with electric field gradients, 2 runs (24 atoms, spin-polarised): 3.2 min (120 k-points) and 4.7 min (280 k-points) on 16 vCPUs (AMD EPYC).", "r²SCAN single point (24 atoms, 120 k-points, spin-polarised): 3.6 min on 16 vCPUs (AMD EPYC).", "Together these used 3.1 vCPU-hours."]}}